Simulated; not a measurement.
{"formula": "Rb4Fe3F12", "space_group": "C2/m", "property": "Bader charges", "method": {"name": "r²SCAN+U (U = 2.5 eV on Fe), with Bader's analysis of the density", "program": "our DFT code", "known_error": "In our tests on over 100 crystals, our DFT code's and VASP's mean charges of an element differed by 0.01 e in the median, and by about 0.3 e at most, in perchlorates, where our DFT code's match a calculation with all the electrons."}, "notes": ["Sites are numbered by element in the order of the structure's list, and are given only where an element's atoms differ by 0.05 e or more.", "A Bader charge is not an oxidation state: in a salt it's usually smaller, and in an alloy it also counts how the atoms share the space.", "Our own script averages the atoms' charges, and gives any maximum of the density on a bond between two like atoms of a non-metal or metalloid to those atoms.", "The remaining notes are on the crystal's structure and ground state.", "In our tests on five chlorides and bromides, the gap in r²SCAN with a U was up to 1.5 eV too narrow. We have tested no fluoride, whose gap may be several eV too narrow.", "r²SCAN+U can choose the wrong magnetic order, or give one to a crystal that really has none.", "With a U, an order of the d orbitals can distort a crystal far more than it really does."], "caution": "The crystal's structure or ground state is in some doubt; see the notes after the results.", "values": {"mean_charges_e": {"Rb": 0.91, "Fe": 1.94, "F": -0.79}, "charges_of_unlike_sites_e": {"Fe1": 1.61, "Fe2": 2.11}, "mean_basin_volumes_Å3": {"Rb": 22.7, "Fe": 8.2, "F": 14.2}}, "structure": {"cell": {"a": 10.174, "b": 5.872, "c": 10.133, "beta": 109.06}, "sites": [["Rb", "4i", 0.1381, 0, 0.4113], ["Rb", "4i", 0.2866, 0, 0.8668], ["Fe", "2a", 0, 0, 0], ["Fe", "4i", 0.4178, 0, 0.2503], ["F", "4i", 0.2165, 0, 0.122], ["F", "4i", 0.3912, 0, 0.6485], ["F", "8j", 0.0441, 0.2593, 0.8809], ["F", "8j", 0.1263, 0.2629, 0.6472]], "relaxed_in": "r²SCAN+U (U = 2.5 eV on Fe)", "starting_structure": "a guess, made by putting other elements into another crystal's structure, and relaxing or resizing it with learned potentials"}, "ground_state": {"method": "r²SCAN+U", "program": "our DFT code", "energy_above_hull_meV_per_atom": 2, "magnetic_order": "ferrimagnetic", "kind_of_order_is_decided_in_this_method": false}, "notes_on_the_results": {"notes": ["The remaining notes are on the crystal's structure and ground state.", "The crystal's relaxation began in space group R-3m with 19 atoms in the primitive cell, and didn't keep that symmetry.", "The magnetic order is undecided, since the lowest states are too close to rank with confidence."]}, "run_times": {"this_property": ["Our DFT code, r²SCAN+U single point with Bader charges (19 atoms, 160 k-points, spin-polarised): 55 s on 16 vCPUs (Intel Xeon)."]}}